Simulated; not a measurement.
{"material": "amorphous Zn₅₄Ga₄₆ oxide", "family": "amorphous oxide semiconductors", "design": {"base": "Zn", "second": "Ga", "second_percent": 46, "third": null, "third_percent": 0, "fourth": null, "fourth_percent": 0}, "nominal_atomic_percent": {"Ga": 20.63, "O": 55.16, "Zn": 24.22}, "method": "One cell of this glass, which learned potentials quenched from the melt and DFT then relaxed. One cell's values scatter about the glass's. Springs kept the hot anions from pairing. So fast a quench leaves more disorder than a real glass has, and the composition may really crystallise or unmix. VASP then calculated the cells in r²SCAN+rVV10 at one k-point, without spin. A cell counts as relaxed if no force is over 0.15 eV/Å. A learned potential proposes how the ions follow a strain or a field, and directions in which it slides are pinned. That can leave one cell's modulus a fifth too high. The moduli are Voigt's averages, an upper bound. Neighbours are counted within 1.32 times the cation's usual distance to its three nearest anions, and their means are over the cations. The mean bond length averages each kind of bond's median. The formation energy is from the elements' crystals and molecules, whose runs had their own cutoff and k-meshes, with no correction. The electrons' responses are plain r²SCAN's. ε∞ is from our DFT code, by perturbation theory on a 3×3×3 mesh, with the cells as VASP had relaxed them. The ions' part of κ is VASP's, with Born charges from a finite field at one k-point. The spectrum is VASP's, of independent electrons on a 3×3×3 mesh, with the empty bands raised by HSE06's shift. Tauc's line is fitted where α is 30,000 to 200,000 per cm, and no gap is given where it ends well below the cells' lowest transitions. The index is at 633 nm, from our DFT code's ε∞, with that spectrum's dispersion.", "check_against_measurements": {"summary": "Against measurements on dense films and bulk glasses of oxides and oxynitrides, this method's mean error, and its root-mean-square error in a change, were: density 1% low and 5% (45 cases); Young's modulus 18% low and 21% (29 cases); index 1% high and 3% (34 cases); dielectric constant κ 3% low and 37% (76 cases); Tauc gap 13% low and 23% (31 cases, and 1 with no value). Over amorphous materials of all sorts, they were 1% high and 2% for 50 bond lengths, and 1% high and 13% for 53 coordination numbers. No formation energy or thermal conductivity was compared. Those cases had ε∞ from VASP's finite field at one k-point, so the index and κ with our DFT code's ε∞ haven't been compared with measurements.", "properties": {"density": {"bar": "met", "least_change_taken_as_resolved": "12%"}, "Young's modulus": {"bar": "missed, with an error in a change of 21% (23% among films), against a bar of 11% and 64% for predicting no change", "least_change_taken_as_resolved": "26%"}, "refractive index": {"bar": "missed, with an error in a change of 4.1% among films, against a bar of 3.5% and 19% for predicting no change", "least_change_taken_as_resolved": "7%"}, "dielectric constant κ": {"bar": "missed, with an error in a change of 37% (45% among films), against a bar of 15% and 90% for predicting no change", "least_change_taken_as_resolved": "57%"}, "mean bond length": {"bar": "missed, with an error in a change of 2.7% among films, against a bar of 2% and 22% for predicting no change", "least_change_taken_as_resolved": "4%"}, "mean coordination number": {"bar": "missed, with an error in a change of 13% (15% among films), against a bar of 10% and 69% for predicting no change", "least_change_taken_as_resolved": "17%"}}}, "atoms_in_the_cell": {"Ga": 20, "O": 53, "Zn": 23}, "density_g_per_cm3": 5.158, "youngs_modulus_gpa": 100.062, "mean_coordination": 4.326, "mean_bond_length_angstrom": 1.933, "formation_energy_ev_per_atom": -1.775, "static_dielectric_constant": 10.689, "refractive_index": 1.965, "bulk_modulus_gpa": 86.898, "shear_modulus_gpa": 38.247, "electronic_dielectric_constant": 3.709, "hse06_gap_between_levels_at_gamma_ev": 2.963, "failures": [], "structure_from_the_learned_potential": {"cubic_cell_side_angstrom": 10.709, "positions_angstrom": {"Ga": [[2.216, 7.996, 4.981], [4.907, 9.158, 6.087], [0.544, 3.515, 0.11], [9.983, 3.562, 6.586], [8.291, 9.121, 5.009], [6.102, 3.456, 5.304], [6.492, 0.715, 4.284], [1.162, 0.83, 1.875], [7.698, 10.261, 9.642], [4.497, 0.542, 1.545], [1.353, 1.695, 6.965], [4.958, 8.912, 3.024], [5.181, 6.175, 4.69], [2.563, 3.917, 8.455], [4.183, 1.553, 6.55], [9.229, 5.03, 1.62], [8.242, 7.371, 10.133], [4.974, 2.719, 10.508], [9.662, 0.373, 7.317], [7.19, 2.42, 8.056]], "O": [[5.89, 10.556, 2.666], [0.877, 9.752, 1.607], [8.381, 3.711, 7.442], [7.954, 3.739, 1.429], [8.292, 0.149, 3.97], [0.276, 4.416, 1.754], [0.846, 3.392, 7.538], [5.868, 7.402, 3.454], [3.885, 9.296, 4.477], [8.154, 0.829, 8.291], [7.395, 2.525, 4.299], [8.17, 0.375, 0.522], [7.028, 7.665, 0.747], [8.564, 7.319, 5.825], [2.332, 4.133, 3.613], [0.418, 7.47, 8.469], [1.284, 1.85, 0.321], [0.765, 6.996, 3.958], [10.101, 1.732, 6.086], [1.477, 4.756, 9.81], [8.854, 8.602, 3.186], [2.014, 6.819, 0.939], [1.209, 9.517, 4.585], [5.176, 4.327, 3.798], [5.728, 2.6, 6.969], [9.624, 3.286, 10.036], [2.967, 2.056, 8.117], [2.551, 9.68, 9.639], [3.153, 5.037, 7.116], [4.151, 7.077, 9.545], [8.596, 5.766, 3.132], [4.169, 9.185, 1.361], [2.73, 8.214, 6.753], [5.122, 2.472, 1.679], [9.418, 9.582, 6.405], [6.338, 5.199, 5.794], [10.384, 4.427, 5.052], [0.697, 0.283, 7.999], [6.664, 2.677, 9.778], [6.524, 9.814, 5.358], [4.941, 1.726, 4.73], [7.898, 6.296, 8.66], [0.06, 1.709, 3.038], [3.927, 4.045, 9.885], [5.342, 7.419, 6.455], [2.948, 1.001, 2.587], [4.428, 10.554, 7.171], [9.511, 6.197, 0.162], [6.057, 9.538, 9.496], [4.212, 0.996, 10.464], [2.521, 1.615, 5.576], [8.843, 8.879, 9.29], [3.34, 6.519, 4.472]], "Zn": [[2.538, 0.128, 4.339], [6.568, 3.592, 2.634], [8.242, 2.262, 0.266], [2.317, 8.776, 0.675], [0.616, 6.577, 10.123], [9.29, 1.721, 4.268], [7.561, 7.215, 2.536], [8.244, 10.169, 2.139], [1.773, 5.89, 2.668], [3.828, 6.818, 7.668], [3.263, 5.738, 10.546], [3.815, 2.853, 3.288], [4.368, 10.233, 9.079], [0.136, 8.777, 3.149], [8.762, 4.703, 9.163], [7.086, 6.523, 6.933], [2.583, 4.872, 5.352], [0.52, 3.486, 3.543], [1.567, 8.97, 8.108], [5.338, 8.102, 10.611], [9.717, 6.234, 4.639], [2.156, 0.881, 9.627], [9.543, 7.967, 7.54]]}}, "structure_relaxed_by_dft": {"cubic_cell_side_angstrom": 10.644, "positions_angstrom": {"Ga": [[2.166, 8.013, 4.933], [4.808, 9.077, 6.054], [0.535, 3.5, 0.077], [9.976, 3.611, 6.603], [8.212, 9.018, 4.991], [6.085, 3.439, 5.242], [6.469, 0.686, 4.252], [1.143, 0.814, 1.823], [7.665, 10.182, 9.529], [4.5, 0.532, 1.503], [1.367, 1.696, 6.926], [4.923, 8.832, 2.986], [5.072, 6.103, 4.715], [2.576, 3.915, 8.417], [4.161, 1.563, 6.485], [9.2, 5.012, 1.641], [8.185, 7.363, 10.129], [5.013, 2.724, 10.43], [9.625, 0.374, 7.229], [7.181, 2.429, 7.956]], "O": [[5.895, 10.453, 2.624], [0.824, 9.679, 1.552], [8.334, 3.769, 7.365], [7.861, 3.809, 1.301], [8.25, 0.089, 3.913], [0.279, 4.369, 1.733], [0.842, 3.345, 7.613], [5.761, 7.285, 3.422], [3.821, 9.246, 4.411], [8.098, 0.817, 8.181], [7.392, 2.502, 4.25], [8.056, 0.336, 0.508], [7.022, 7.773, 0.856], [8.505, 7.222, 5.874], [2.351, 4.112, 3.561], [0.468, 7.385, 8.382], [1.304, 1.845, 0.284], [0.738, 7.005, 3.923], [10.051, 1.783, 6.037], [1.495, 4.764, 9.773], [8.753, 8.443, 3.195], [2.023, 6.789, 0.983], [1.152, 9.541, 4.535], [5.163, 4.317, 3.746], [5.701, 2.59, 6.907], [9.555, 3.23, 9.94], [2.989, 2.05, 8.059], [2.555, 9.632, 9.58], [3.104, 5.013, 7.042], [4.103, 7.05, 9.502], [8.533, 5.587, 3.229], [4.15, 9.141, 1.319], [2.742, 8.229, 6.696], [5.143, 2.444, 1.661], [9.396, 9.514, 6.324], [6.305, 5.161, 5.779], [0.031, 4.523, 5.157], [0.71, 0.261, 7.932], [6.703, 2.775, 9.682], [6.451, 9.711, 5.317], [4.921, 1.701, 4.664], [7.631, 6.213, 8.786], [0.044, 1.711, 2.985], [3.945, 4.043, 9.827], [5.282, 7.343, 6.417], [2.936, 0.996, 2.519], [4.386, 10.504, 7.114], [9.473, 6.24, 0.242], [6.065, 9.368, 9.323], [4.29, 0.984, 10.34], [2.499, 1.677, 5.505], [8.856, 8.813, 9.22], [3.228, 6.468, 4.458]], "Zn": [[2.516, 0.18, 4.283], [6.565, 3.606, 2.599], [8.224, 2.206, 0.302], [2.3, 8.719, 0.66], [0.614, 6.551, 10.075], [9.252, 1.641, 4.231], [7.474, 7.028, 2.601], [8.015, 9.953, 2.089], [1.909, 5.902, 2.723], [3.767, 6.766, 7.63], [3.247, 5.701, 10.528], [3.804, 2.862, 3.235], [4.374, 10.118, 9.002], [0.078, 8.751, 3.108], [8.462, 4.601, 9.259], [7.006, 6.443, 6.985], [2.206, 4.901, 5.373], [0.567, 3.455, 3.489], [1.555, 8.951, 8.052], [5.321, 8.034, 10.558], [9.693, 6.22, 4.65], [2.212, 0.893, 9.552], [9.525, 7.918, 7.488]]}}, "run_times": ["melt and quench on the learned potential PET-MAD-S 1.6, 6 runs (96 to 98 atoms): 5,870 to 8,050 s each on 4 vCPUs (AMD EPYC).", "r²SCAN response to a field in our DFT code, 4 runs (96 to 98 atoms): 24 to 33 s each on one H100."]}